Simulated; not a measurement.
{"formula": "MnNi3Pt4", "space_group": "Pmma", "property": "a calculation that gave no result", "of": {"calculation": "magnetocrystalline anisotropy", "settings": {"functional": "r2SCAN", "self-consistent": false}}, "method": {"name": "magnetocrystalline anisotropy, for the crystal as relaxed in r²SCAN", "program": "dft"}, "notes": ["The remaining notes are on the crystal's structure and ground state.", "r²SCAN can give a metal moments that are too large, or that the real one lacks, and can choose the wrong order."], "structure": {"cell": {"a": 8.708, "b": 5.46, "c": 4.556}, "sites": [["Mn", "2a", 0, 0, 0], ["Ni", "2b", 0, 0.5, 0], ["Ni", "2e", 0.25, 0, 0.3652], ["Ni", "2f", 0.25, 0.5, 0.3564], ["Pt", "4h", 0, 0.2512, 0.5], ["Pt", "4k", 0.25, 0.2553, 0.8641]], "relaxed_in": "r²SCAN", "starting_structure": "a calculated one from the Alexandria database"}, "ground_state": {"method": "r²SCAN", "program": "dft", "energy_above_hull_meV_per_atom": 49, "magnetic_order": "ferromagnetic"}, "notes_on_the_results": {"notes": ["The anisotropy is not settled, since the spins' response to spin–orbit coupling comes out unstable. An unstable response may be the method's fault, or the calculated collinear order may be no minimum."]}, "run_times": {"this_calculation": ["r²SCAN single point with force-theorem magnetic anisotropy, stopped by an error, 3 runs (16 atoms, 192 k-points, spin-polarised): 55 s to 4.0 min each on 16 vCPUs, summing to 7.0 min."]}}